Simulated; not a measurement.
{"material": "amorphous SiO₂/largely crystalline HfO₂ with an oxide layer of 75% V and 25% Ca", "family": "dipole layers between amorphous silica and largely crystalline hafnia", "design": {"dopant": "Ca", "codopant": "V", "share": 75}, "added_cations_1e14_per_cm2": {"Ca": 1.81, "V": 5.44}, "method": "Learned potentials made this structure. NEP89 quenched the two films, and PET-MAD relaxed them, and then, with every mass set to 25 u, melted the middle of the stack at 5000 K, held it at 3200 K for 4.5 ps, cooled it to 1400 K in 9 ps and then to 100 K, and relaxed it. r²SCAN at 500 eV (PAW, Γ point, dipole correction) then relaxed it for up to 12 steps, towards 0.12 eV/Å. Atoms tagged 0 stayed where the potentials put them, and those tagged 2 moved as one body. The undoped stacks' and crystalline oxides' values were calculated beforehand in the DFT code, with the same PAW files. A threshold shift is the vacuum step of a blank, which is the same stack with a layer of HfO₂, less this stack's.", "check_against_measurements": "This method missed its check: for six elements, differences between mean shifts were 0.32 V off, where 0.25 was allowed and predicting no change gives 0.44. That supports a large change's direction, and not its size. The other quantities are unchecked. No measured shift was compared for Ca. No measured shift was compared for V.", "limits": "There is no silicon channel, gate metal or fixed charge, and the layer was put at the interface by hand. The potentials have no explicit long-range electrostatics. PET-MAD's energies favour large dipoles more than r²SCAN's do, so it probably exaggerates differences between layers. The slab's free faces can set its gap. The melt's height is fixed by an assumed volume for each oxide, which the added thickness mostly repeats.", "note": "This is one small glass. Its step scatters from glass to glass by 0.6 to 1.2 V, depending on the layer, so only the mean of many is a prediction. A state's shares are as the DFT code divides it among the atoms, and another division would give other shares.", "zero_of_the_shifts": "The blank only adds HfO₂ to HfO₂, which should shift nothing, yet its vacuum step lies 0.26 ± 0.05 V from that of the stack with no layer, for an unknown cause. So the zero of these shifts is unsure by about that much, and those from the blank were mostly more negative than the measured ones.", "threshold_shift_of_all_cells_V": {"mean": -0.392, "standard_error": 0.072, "cells": 125, "mean_from_the_stack_with_no_layer": -0.116}, "r2SCAN": {"vacuum_step_hafnia_less_silica_eV": -3.318, "slab_gap_eV": 1.028, "highest_filled_state_shares": {"Si": 0.04, "O": 0.95, "Hf": 0.0, "V": 0.0, "Ca": 0.01}, "lowest_empty_state_shares": {"Si": 0.0, "O": 0.26, "Hf": 0.03, "V": 0.7, "Ca": 0.0}, "threshold_shift_V": 1.297, "largest_force_left_eV_per_angstrom": 0.354, "dopants": {"Ca": {"effective_coordination_number": 4.2, "oxygen_bond_angstrom": 2.337, "share_of_its_oxygens_on_Si": 0.3, "share_of_its_oxygens_on_Hf": 0.6}, "V": {"effective_coordination_number": 3.81, "oxygen_bond_angstrom": 1.712, "share_of_its_oxygens_on_Si": 0.32, "share_of_its_oxygens_on_Hf": 0.5}}, "Si_O_Si_bridges": 43, "oxygens_on_one_Si": 11, "O_O_bonds": 0}, "structure_from_the_learned_potentials": {"cell_angstrom": [10.5, 10.5, 30.0], "elements": "Si O O Si O O Si O O O O O O O O O O O Si Si O Si O O O O Si Si O O Si O O Si Si O Si O Si Si O O O O Si Si O O O O O O O Si Si O O O Si Si Si O O Si O O O Si O O O Si O Hf Hf O Hf O O O Hf O O Hf O O O O O O Hf Hf Hf O O O O Hf O Hf Hf O O Hf Hf O O Hf O Hf Hf O Hf O Hf O Hf O O O O O Hf O O Hf O O O Hf O O O O O O O O O O O Hf O Hf O O O O O V O V O O O V Ca O V O V O O O O Ca O V O", "tags": "1101100101110010011011110110010001000101000001111001001000110110100010101112221221122122211212112222111212211222211211112211221211212112212211121111111111111111111111111", "positions_angstrom": [[4.498, 10.346, 11.816], [3.468, 6.821, 9.915], [6.627, 9.704, 5.596], [9.875, 1.862, 11.972], [8.882, 5.859, 12.135], [6.718, 4.893, 7.79], [4.509, 2.993, 8.503], [5.87, 2.986, 9.415], [7.6, 8.615, 7.888], [0.764, 1.358, 12.645], [4.84, 2.101, 18.87], [4.558, 10.421, 13.676], [5.556, 5.339, 5.453], [1.045, 4.351, 6.114], [4.438, 10.045, 10.096], [8.348, 3.036, 8.453], [1.243, 9.675, 5.727], [7.711, 4.81, 10.218], [3.945, 7.224, 11.393], [0.204, 8.68, 6.504], [4.688, 6.78, 14.262], [7.031, 1.485, 12.739], [2.865, 2.907, 13.416], [2.78, 6.689, 12.429], [4.457, 6.346, 7.572], [8.579, 0.954, 12.375], [6.034, 6.827, 13.151], [7.862, 9.688, 6.673], [9.864, 2.401, 6.416], [10.4, 4.75, 10.208], [4.021, 10.445, 8.613], [7.293, 3.114, 6.005], [2.915, 6.08, 5.48], [0.569, 3.285, 9.996], [3.371, 5.82, 8.635], [4.822, 3.277, 6.924], [7.117, 3.914, 9.034], [9.021, 9.514, 10.121], [1.555, 5.878, 6.369], [9.083, 5.647, 10.484], [3.652, 4.265, 9.053], [3.831, 10.454, 5.492], [1.917, 5.953, 7.95], [3.85, 1.557, 8.702], [6.113, 4.17, 6.451], [2.209, 2.032, 12.189], [6.858, 1.054, 14.306], [4.179, 8.71, 11.982], [8.977, 4.253, 14.67], [1.891, 1.73, 6.345], [5.171, 9.845, 7.631], [1.849, 3.085, 10.992], [8.015, 0.734, 7.162], [0.844, 2.901, 6.85], [3.042, 6.772, 14.009], [9.223, 9.119, 5.995], [2.683, 10.059, 7.777], [0.941, 3.118, 8.463], [9.137, 8.534, 8.909], [5.514, 0.283, 14.883], [2.395, 0.167, 6.29], [6.79, 5.584, 13.934], [2.211, 7.963, 14.759], [8.362, 2.306, 6.982], [3.233, 0.905, 11.772], [4.749, 7.971, 5.574], [0.517, 7.113, 6.112], [4.431, 6.442, 5.958], [9.167, 6.982, 9.566], [0.293, 8.938, 8.11], [10.071, 2.047, 10.386], [5.069, 9.499, 6.032], [1.457, 6.284, 17.497], [5.596, 2.808, 17.144], [3.565, 0.611, 19.149], [3.618, 9.11, 22.728], [4.735, 7.362, 23.016], [6.1, 0.359, 24.489], [4.316, 6.872, 16.78], [3.616, 5.615, 22.728], [4.733, 0.36, 23.014], [10.027, 6.966, 15.809], [6.168, 9.486, 15.725], [7.398, 9.104, 24.117], [3.618, 2.112, 22.726], [3.72, 5.663, 19.102], [8.868, 5.608, 22.728], [6.144, 2.104, 22.53], [8.543, 0.354, 24.539], [4.362, 3.998, 15.817], [8.916, 5.701, 20.411], [2.15, 9.109, 24.121], [2.688, 5.26, 20.74], [3.294, 3.862, 24.54], [9.942, 7.586, 20.918], [1.922, 3.58, 20.118], [8.542, 3.853, 24.538], [4.732, 3.863, 23.014], [8.547, 7.356, 24.545], [7.395, 2.104, 24.115], [3.077, 7.258, 18.177], [5.596, 8.83, 18.394], [4.796, 0.118, 20.745], [2.147, 2.111, 24.116], [8.941, 9.019, 19.728], [0.851, 3.861, 24.49], [8.869, 9.104, 22.728], [1.373, 9.11, 20.437], [2.362, 5.449, 14.666], [9.987, 7.356, 23.02], [9.983, 3.856, 23.015], [0.898, 9.099, 22.537], [7.398, 5.605, 24.117], [4.851, 7.256, 20.879], [5.916, 8.943, 20.419], [3.299, 7.363, 24.547], [0.596, 2.165, 20.43], [7.401, 4.497, 20.19], [10.125, 0.102, 20.934], [5.846, 4.865, 17.956], [6.146, 9.102, 22.533], [6.106, 7.356, 24.49], [5.746, 5.636, 15.958], [3.011, 9.15, 19.002], [6.101, 3.859, 24.488], [2.147, 5.611, 24.12], [9.485, 6.543, 18.618], [0.894, 2.104, 22.532], [9.927, 3.923, 20.886], [8.675, 2.984, 16.45], [6.145, 5.606, 22.532], [2.019, 0.939, 17.625], [0.895, 5.605, 22.534], [10.222, 1.578, 18.725], [7.43, 7.336, 20.123], [3.293, 0.362, 24.539], [8.867, 2.103, 22.724], [4.584, 4.239, 20.933], [0.856, 7.355, 24.496], [0.852, 0.361, 24.49], [7.478, 10.216, 20.238], [5.713, 5.536, 19.878], [0.244, 9.413, 18.796], [9.983, 0.355, 23.015], [5.325, 6.408, 11.742], [1.734, 3.153, 15.89], [6.005, 0.684, 11.789], [0.564, 9.538, 16.297], [9.867, 4.366, 17.242], [6.762, 8.646, 17.091], [10.24, 8.852, 13.804], [10.316, 6.017, 17.226], [2.092, 0.668, 20.435], [7.096, 3.128, 12.735], [7.073, 7.046, 16.63], [2.822, 3.779, 14.937], [6.83, 2.006, 20.186], [9.581, 3.38, 12.475], [8.317, 4.418, 13.165], [8.216, 9.206, 17.767], [0.519, 8.349, 15.115], [1.984, 7.146, 20.257], [4.963, 1.212, 16.107], [7.462, 2.256, 17.85], [6.866, 8.145, 13.113], [8.586, 9.017, 12.159], [10.0, 1.4, 16.227], [0.394, 0.564, 17.453], [6.916, 3.797, 15.907]]}, "structure_after_r2SCAN": {"cell_angstrom": [10.5, 10.5, 30.0], "elements": "Si O O Si O O Si O O O O O O O O O O O Si Si O Si O O O O Si Si O O Si O O Si Si O Si O Si Si O O O O Si Si O O O O O O O Si Si O O O Si Si Si O O Si O O O Si O O O Si O Hf Hf O Hf O O O Hf O O Hf O O O O O O Hf Hf Hf O O O O Hf O Hf Hf O O Hf Hf O O Hf O Hf Hf O Hf O Hf O Hf O O O O O Hf O O Hf O O O Hf O O O O O O O O O O O Hf O Hf O O O O O V O V O O O V Ca O V O V O O O O Ca O V O", "tags": "1101100101110010011011110110010001000101000001111001001000110110100010101112221221122122211212112222111212211222211211112211221211212112212211121111111111111111111111111", "positions_angstrom": [[4.302, 10.265, 11.777], [3.326, 6.848, 9.88], [6.627, 9.704, 5.596], [9.692, 1.847, 11.881], [8.744, 5.89, 12.122], [6.718, 4.893, 7.79], [4.509, 2.993, 8.503], [5.87, 2.987, 9.417], [7.6, 8.615, 7.888], [0.549, 1.363, 12.622], [4.412, 1.587, 18.757], [4.437, 10.355, 13.57], [5.556, 5.339, 5.453], [1.045, 4.351, 6.114], [4.387, 9.982, 10.087], [8.348, 3.036, 8.453], [1.243, 9.675, 5.727], [7.664, 4.81, 10.243], [3.642, 7.188, 11.397], [0.204, 8.68, 6.504], [4.229, 6.676, 14.28], [6.839, 1.491, 12.628], [2.722, 2.737, 13.406], [2.426, 6.624, 12.353], [4.457, 6.346, 7.572], [8.383, 0.964, 12.317], [5.644, 6.783, 13.22], [7.862, 9.688, 6.673], [9.864, 2.401, 6.416], [10.336, 4.75, 10.212], [4.021, 10.445, 8.613], [7.293, 3.114, 6.005], [2.915, 6.08, 5.48], [0.488, 3.28, 9.969], [3.371, 5.82, 8.635], [4.822, 3.277, 6.924], [7.117, 3.914, 9.034], [8.959, 9.501, 10.136], [1.555, 5.878, 6.369], [9.035, 5.672, 10.477], [3.652, 4.265, 9.053], [3.831, 10.454, 5.492], [1.917, 5.953, 7.95], [3.85, 1.557, 8.702], [6.113, 4.17, 6.451], [2.028, 1.946, 12.152], [6.703, 1.169, 14.29], [3.814, 8.674, 11.96], [8.483, 4.085, 14.489], [1.891, 1.73, 6.345], [5.171, 9.845, 7.631], [1.73, 3.064, 11.009], [8.015, 0.734, 7.162], [0.844, 2.901, 6.85], [2.581, 6.594, 13.947], [9.223, 9.119, 5.995], [2.683, 10.059, 7.777], [0.941, 3.118, 8.463], [9.125, 8.548, 8.9], [5.31, 0.288, 14.799], [2.395, 0.167, 6.29], [6.391, 5.517, 13.942], [1.624, 7.69, 14.724], [8.362, 2.306, 6.982], [3.015, 0.799, 11.705], [4.749, 7.971, 5.574], [0.517, 7.113, 6.112], [4.431, 6.442, 5.958], [9.129, 6.987, 9.551], [0.293, 8.938, 8.11], [9.98, 2.03, 10.318], [5.069, 9.499, 6.032], [0.821, 5.566, 17.44], [5.135, 2.612, 17.156], [3.186, 0.022, 18.939], [2.963, 8.516, 22.632], [4.08, 6.768, 22.92], [5.445, -0.235, 24.393], [3.712, 6.541, 16.807], [2.961, 5.022, 22.632], [4.078, -0.233, 22.918], [9.508, 6.501, 15.7], [6.039, 9.594, 15.697], [6.744, 8.511, 24.021], [2.963, 1.519, 22.63], [3.127, 5.108, 19.014], [8.213, 5.014, 22.632], [5.489, 1.511, 22.434], [7.888, -0.239, 24.443], [3.87, 3.845, 15.87], [8.266, 5.017, 20.287], [1.495, 8.515, 24.025], [2.082, 4.674, 20.645], [2.639, 3.269, 24.444], [9.127, 6.861, 20.86], [1.27, 3.043, 19.999], [7.888, 3.26, 24.442], [4.078, 3.27, 22.918], [7.893, 6.763, 24.449], [6.74, 1.51, 24.019], [2.37, 6.672, 18.119], [5.067, 8.999, 18.286], [4.206, -0.411, 20.706], [1.492, 1.517, 24.02], [8.511, 8.55, 19.824], [0.196, 3.268, 24.394], [8.214, 8.511, 22.631], [1.044, 8.584, 20.399], [1.928, 5.221, 14.519], [9.332, 6.763, 22.924], [9.328, 3.262, 22.919], [0.243, 8.506, 22.441], [6.743, 5.012, 24.021], [4.175, 6.751, 20.812], [5.349, 8.394, 20.308], [2.644, 6.77, 24.451], [0.056, 1.542, 20.292], [6.698, 3.853, 20.164], [9.561, -0.393, 20.847], [5.379, 4.592, 17.916], [5.491, 8.509, 22.437], [5.451, 6.763, 24.394], [5.27, 5.454, 15.914], [2.59, 8.535, 18.969], [5.446, 3.266, 24.392], [1.492, 5.018, 24.024], [8.798, 5.682, 18.451], [0.239, 1.511, 22.436], [9.266, 3.276, 20.781], [7.982, 2.476, 15.908], [5.49, 5.013, 22.436], [1.67, 0.446, 17.413], [0.241, 5.011, 22.438], [9.756, 0.88, 18.541], [6.633, 6.701, 19.952], [2.638, -0.231, 24.443], [8.212, 1.51, 22.628], [3.927, 3.67, 20.862], [0.201, 6.762, 24.399], [0.197, -0.233, 24.394], [6.92, 9.641, 20.323], [5.111, 5.062, 19.858], [-0.175, 8.547, 18.944], [9.328, -0.238, 22.919], [4.997, 6.361, 11.794], [1.307, 2.888, 15.751], [5.869, 0.564, 11.767], [-0.119, 9.064, 16.397], [9.341, 3.715, 16.841], [6.317, 8.633, 17.086], [9.636, 8.545, 13.834], [9.701, 5.343, 17.039], [1.615, 0.166, 20.203], [6.784, 3.106, 12.521], [6.383, 7.014, 16.623], [2.43, 3.576, 14.898], [6.234, 1.42, 20.213], [9.299, 3.369, 12.325], [8.013, 4.396, 12.96], [7.772, 8.89, 17.885], [-0.095, 7.941, 15.102], [1.398, 6.573, 20.256], [4.555, 1.184, 15.887], [6.99, 1.804, 17.46], [6.477, 8.102, 13.187], [8.13, 8.999, 12.047], [9.72, 1.142, 15.927], [-0.001, 0.249, 17.112], [6.412, 3.665, 15.828]]}, "run_times": ["melt and quench of 2 cells with the learned potential PET-MAD, 64 runs (169 atoms): 3,159 to 12,857 s each on 4 vCPUs (AMD EPYC, Intel Xeon).", "r²SCAN relaxation, 128 runs (169 atoms): 112 to 1,063 s each on 16 vCPUs (AMD EPYC, Intel Xeon).", "HSE06 single point, 4 runs (169 atoms): 953 to 1,256 s each on 16 vCPUs (AMD EPYC, Intel Xeon)."]}